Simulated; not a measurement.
{"formula": "IrPtGe2", "space_group": "Pmn2_1", "property": "orbital make-up of the electronic states", "method": {"name": "r²SCAN, with Löwdin's projections of the states", "program": "our DFT code", "known_error": "In our tests on 61 crystals, our DFT code and VASP agreed within 0.05 eV on a centre and 1 point on a share nine times in ten, but another choice of orbitals often changes a share by 10 to 60% of itself, and typically moves a centre by 0.1 eV, or by 0.3 for an early metal's d and 0.7 for a metal's p."}, "notes": ["Our DFT code projects the states on free atoms' orbitals, made orthogonal by Löwdin's method, and our own script averages over energy, so counts and shares are approximate.", "A shell's centre is the mean energy of the middle 80% of its filled states, over all its element's atoms, and its marks are the means around their 10% and 90% points. Its count includes its share of the bonds, so a formally empty shell has one too.", "Energies are from the Fermi level, and states are counted down to −12 eV, or −17 for Ge 4s and Ge 4p. A shell may have gaps between its marks, so its centre is a mean and needn't be a level. Weight in a distant band can pull a mark far out, and the centre too.", "Densities of states are of both spins, and are converged to about 5%, except beside narrow peaks and in dips. Those at the Fermi level are averaged over about 0.1 eV, so beside a steep edge they take in its tail.", "The rest of the states lies in shells that aren't named, such as most elements' outer s, or in no orbital, as between the atoms. Most metals' empty p shells aren't projected on, so their neighbours' counts and shares take in part of that weight.", "These states are calculated without spin–orbit coupling, which would split Ir 5d and Pt 5d."], "values": {"filled_shells": {"Ir 5d": {"electrons_per_atom": 8.1, "centre_eV": -3.19, "lower_mark_eV": -6.2, "upper_mark_eV": -1.3}, "Pt 5d": {"electrons_per_atom": 8.9, "centre_eV": -4.32, "lower_mark_eV": -6.7, "upper_mark_eV": -2.0}, "Ge 4s": {"electrons_per_atom": 1.4, "centre_eV": -9.51, "lower_mark_eV": -11.8, "upper_mark_eV": -3.5}, "Ge 4p": {"electrons_per_atom": 2.7, "centre_eV": -4.51, "lower_mark_eV": -8.2, "upper_mark_eV": -1.2}}, "states_at_the_fermi_level_per_eV_per_atom": 0.14, "mean_states_per_eV_per_atom_in_ranges_from_the_fermi_level": {"−1.5 to 0 eV": 0.45, "−0.3 to 0 eV": 0.15, "0 to 0.3 eV": 0.14, "0 to 1.5 eV": 0.29}, "shares_at_the_fermi_level_percent": {"Ge 4p": 38, "Ir 5d": 32, "Pt 5d": 15, "Ge 4s": 8, "the rest": 7}, "states_at_the_fermi_level_per_eV_per_atom_of_its_element": {"Ir 5d": 0.18, "Pt 5d": 0.082, "Ge 4s": 0.023, "Ge 4p": 0.11}}, "structure": {"cell": {"a": 3.678, "b": 5.551, "c": 6.234}, "sites": [["Ir", "2a", 0, 0.2473, 0], ["Pt", "2a", 0, 0.7493, 0.0967], ["Ge", "2a", 0, 0.4415, 0.3797], ["Ge", "2a", 0, 0.9355, 0.7126]], "relaxed_in": "r²SCAN", "starting_structure": "a calculated one from the Open Quantum Materials Database"}, "ground_state": {"method": "r²SCAN", "program": "our DFT code", "energy_above_hull_meV_per_atom": 7, "magnetic_order": "none"}, "notes_on_the_results": {"notes": ["Within 1.5 eV of the Fermi level the density of states, per eV and atom and averaged over about 0.1 eV, is highest (0.74) at −1.35 eV. Within 1.5 eV of the Fermi level it is lowest (0.14) at +0.30 eV.", "The remaining notes are on the crystal's structure and ground state.", "The crystal lies 7 meV per atom above another structure of this formula, one from OQMD in space group Pmc2_1."]}, "run_times": {"this_property": ["Our DFT code, r²SCAN single point with density of states (8 atoms, 420 k-points, 2,376-point k-mesh for the density of states): 39 s on 16 vCPUs (AMD EPYC)."]}}